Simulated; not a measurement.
{"formula": "PdAs2", "space_group": "Pa-3", "property": "shifts of the vibrations at Γ with pressure", "method": {"name": "harmonic modes at Γ, from force constants by perturbation theory in r²SCAN, in cells with 2% less and more volume, with the shape and atoms relaxed", "program": "The DFT code, with our own scripts for the modes and their slopes", "known_error": "In our only test on a metal, Sb, the slope was nearly twice the measured one, while in 14 insulators without moments, half of 62 measured slopes, all under 10 cm⁻¹ per GPa, were met within 0.4."}, "notes": ["A Grüneisen parameter is −d ln ν/d ln V, and a slope is that times the frequency over the bulk modulus, both at zero pressure and 0 K.", "In our tests, two codes' Grüneisen parameters differed by up to 0.15 for lines above 170 cm⁻¹, and mostly by up to 0.4 for those from 90 to 150, and none under 90 was compared. For a line near 90 cm⁻¹ that pressure softens fast, they were −5.9 and −4.4.", "In our tests on 20 non-magnetic metals in r²SCAN, 1.5 times the k-points along each axis changed the highest line's Grüneisen parameter by 3% or less in 18, and by 10 and 14% in the other two.", "The k-points can move a metal's low modes far: in our tests a denser mesh raised one by half in one metal, and made a large imaginary one real in another."], "caution": "Some of these results are doubtful; see the notes after them.", "structure": {"cell": {"a": 6.028}, "sites": [["Pd", "4a", 0, 0, 0], ["As", "8c", 0.3841, 0.3841, 0.3841]], "relaxed_in": "r²SCAN", "starting_structure": "a measured one from the Crystallography Open Database"}, "values": {"highest_mode_slope_cm-1_per_GPa": 2.7, "highest_mode_gruneisen_parameter": 1.23, "least_gruneisen_parameter_of_modes_from_50_cm-1": 0.8, "modes": [{"frequency_cm-1": 99, "symmetry": "Au", "allowed_in": "neither Raman nor infrared", "gruneisen_parameter": 0.8, "slope_cm-1_per_GPa": 0.6, "kinetic_energy_and_motion": "As 78%, Pd 22%"}, {"frequency_cm-1": 105, "symmetry": "Tu", "allowed_in": "infrared", "gruneisen_parameter": 0.8, "slope_cm-1_per_GPa": 0.7, "kinetic_energy_and_motion": "As 64%, Pd 36%"}, {"frequency_cm-1": 118, "symmetry": "Eu", "allowed_in": "neither Raman nor infrared", "gruneisen_parameter": 0.8, "slope_cm-1_per_GPa": 0.8, "kinetic_energy_and_motion": "Pd 50%, As 50%"}, {"frequency_cm-1": 164, "symmetry": "Tu", "allowed_in": "infrared", "gruneisen_parameter": 0.8, "slope_cm-1_per_GPa": 1.0, "kinetic_energy_and_motion": "As 58%, Pd 42%"}, {"frequency_cm-1": 175, "symmetry": "Eg", "allowed_in": "Raman", "gruneisen_parameter": 1.94, "slope_cm-1_per_GPa": 2.8, "kinetic_energy_and_motion": "As 100%"}, {"frequency_cm-1": 182, "symmetry": "Tu", "allowed_in": "infrared", "gruneisen_parameter": 2.22, "slope_cm-1_per_GPa": 3.3, "kinetic_energy_and_motion": "Pd 82%, As 18%; stretches Pd–As"}, {"frequency_cm-1": 183, "symmetry": "Au", "allowed_in": "neither Raman nor infrared", "gruneisen_parameter": 1.64, "slope_cm-1_per_GPa": 2.5, "kinetic_energy_and_motion": "Pd 78%, As 22%"}, {"frequency_cm-1": 187, "symmetry": "Tg", "allowed_in": "Raman", "gruneisen_parameter": 1.86, "slope_cm-1_per_GPa": 2.9, "kinetic_energy_and_motion": "As 100%"}, {"frequency_cm-1": 224, "symmetry": "Tu", "allowed_in": "infrared", "gruneisen_parameter": 2.43, "slope_cm-1_per_GPa": 4.5, "kinetic_energy_and_motion": "As 53%, Pd 47%; stretches Pd–As"}, {"frequency_cm-1": 225, "symmetry": "Tg", "allowed_in": "Raman", "gruneisen_parameter": 1.65, "slope_cm-1_per_GPa": 3.0, "kinetic_energy_and_motion": "As 100%"}, {"frequency_cm-1": 234, "symmetry": "Eu", "allowed_in": "neither Raman nor infrared", "gruneisen_parameter": 2.39, "slope_cm-1_per_GPa": 4.6, "kinetic_energy_and_motion": "As 50%, Pd 50%; stretches Pd–As"}, {"frequency_cm-1": 243, "symmetry": "Tu", "allowed_in": "infrared", "gruneisen_parameter": 2.02, "slope_cm-1_per_GPa": 4.0, "kinetic_energy_and_motion": "Pd 52%, As 48%; stretches Pd–As"}, {"frequency_cm-1": 252, "symmetry": "Ag", "allowed_in": "Raman", "gruneisen_parameter": 1.17, "slope_cm-1_per_GPa": 2.4, "kinetic_energy_and_motion": "As 100%; stretches As–As"}, {"frequency_cm-1": 266, "symmetry": "Tg", "allowed_in": "Raman", "gruneisen_parameter": 1.23, "slope_cm-1_per_GPa": 2.7, "kinetic_energy_and_motion": "As 100%; stretches As–As"}], "bulk_modulus_GPa": 122}, "ground_state": {"method": "r²SCAN", "program": "dft", "energy_above_hull_meV_per_atom": 0, "magnetic_order": "none"}, "notes_on_the_results": {"notes": ["If it's really a metal, free electrons largely hide the infrared lines.", "A separate calculation of its harmonic spectrum, by frozen waves, found no imaginary mode at its own wavevectors."]}, "run_times": {"this_property": ["r²SCAN relaxation in a fixed cell, 3 runs (12 atoms, 432 k-points, 3 steps): 6 to 17 s each on 16 vCPUs, summing to 38 s.", "r²SCAN DFPT Γ-point phonons with their ground state, 3 runs (12 atoms, 432 k-points): 7.2 to 13 min each on 16 vCPUs, summing to 31 min.", "Together these used 8.5 vCPU-hours."]}}